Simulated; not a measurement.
{"formula": "Y2NiZnC", "space_group": "P4/mmm", "property": "optical response and colour of a metal", "method": {"name": "r²SCAN", "program": "dft", "known_error": "In our tests on 21 metals, its reflectance near 633 nm missed the measured one by 4 percentage points in the median, but by 19 to 28 in copper, TiN and AuAl₂, and in an earlier test by 38 in VN."}, "notes": ["The spectrum is that of independent particles, without local fields or spin–orbit coupling. The free electrons' damping isn't calculated, but taken as 0.1 eV. The transitions between bands are smeared by 0.1 eV, and their lifetimes, which would smooth peaks and dips, are left out.", "A reflectance is a flat surface's at normal incidence, and the colour is that of its mirror reflection in daylight. They and ε are means over polarisations. The film is free-standing and has that mean ε, and the sunlight is AM1.5G. The sphere is far smaller than the wavelength, and a value for a range is a mean over photon energy.", "The lowest plasmon is taken as the first energy at which ε₁ rises through zero with an ε₂ under 2, or under 5 if that zero is sharp. The strongest peak of energy loss can lie far higher. Over 8 eV ε₁ often grazes zero, so the plasmon can be many eV wide, and another zero could have counted. Its energy hasn't been tested against measurement."], "structure": {"cell": {"a": 4.979, "c": 3.652}, "sites": [["Y", "2e", 0, 0.5, 0.5], ["Ni", "1a", 0, 0, 0], ["Zn", "1c", 0.5, 0.5, 0], ["C", "1b", 0, 0, 0.5]], "relaxed_in": "r²SCAN", "starting_structure": "a calculated one from the Alexandria database"}, "values": {"unscreened_plasma_energy_of_free_electrons_eV": 4.05, "least_unscreened_plasma_energy_over_polarisations_eV": 3.83, "polarisation_of_plasmon_and_onset": "along c", "lowest_plasmon_eV": 14.02, "interband_onset_eV": null, "reflectance_percent": {"450 nm": 49, "550 nm": 52, "633 nm": 47, "650 nm": 47}, "permittivity_at_633_nm": {"ε1": 0.13, "ε2": 15}, "interband_ε2": {"0.5 eV": 83, "0.75 eV": 31, "1 eV": 14, "1.25 eV": 11, "1.5 eV": 12, "2 eV": 15, "3 eV": 8.7, "5 eV": 5.3}, "colour_CIELAB": {"L*": 77, "a*": -6, "b*": 1, "C*": 6}, "sunlight_absorbed_by_an_opaque_piece_percent": 44, "daylight_through_a_10_nm_film_percent": 30, "width_of_hyperbolic_range_eV": 0.0, "absorption_of_a_small_sphere_in_water_um2_per_um3": {"400 to 700 nm": 20, "700 to 1350 nm": 9.2}, "mean_interband_ε2_from_800_to_2500_nm": 24}, "ground_state": {"method": "r²SCAN", "program": "dft", "energy_above_hull_meV_per_atom": 76, "magnetic_order": "none"}, "notes_on_the_results": {"notes": ["The free electrons' plasma energy is 4.05 eV (3.8 across c and 4.5 along c). The plasmon is given for light polarised along c, where the crystal conducts best. That polarisation's ε₁ first rises through zero at 5.76 eV, but with an ε₂ of 3.1 that is too damped to count as a plasmon. With such a loss a zero counts only if its width is under a fifth of its energy, and this one's width is 2.23 eV. The lowest zero that is sharp, or has little loss, is the plasmon at 14.02 eV.", "Up to 8 eV, the mean ε₂ of the transitions between bands has a local peak of 15 at 1.9 eV. For light polarised along c, the ε₂ of the transitions between bands is already over 1 at 0.3 eV, the lowest energy that is looked at, so no onset is given. A clear window, in which it stays under 1 just above the plasmon, is looked for only where the plasmon lies under 5 eV.", "At 633 nm, by axis, ε is 3.1 + 11i across c and −5.9 + 23i along c. Depending on the polarisation, it reflects 40% across c and 61% along c, a contrast of 21 points.", "The absorption of a small sphere of it in water has no strong, clear peak between 0.5 and 5 eV, but rises to 86 μm² per μm³ by 5 eV. The sphere's plasmon needs ε₁ near −3.5 and a small ε₂.", "From 1.41 eV to 2.48 eV, ε₁ is negative for one polarisation and positive for another, and that is the widest of several such stretches. But to count as hyperbolic it has to be larger in size than ε₂ in both, and no such range is 0.05 eV wide. Within that stretch it comes nearest at 2.12 eV, where ε is 4.9 + 12i across c and −12 + 21i along c."]}, "run_times": {"this_property": ["r²SCAN single point with independent-particle optics (5 atoms, 648 k-points, 324-point k-mesh for the optics, 73 bands, k·p interpolation between the k-points): 36 s on 4 vCPUs (AMD EPYC)."]}}